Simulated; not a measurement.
{"formula": "DyIr2B2", "space_group": "Fddd", "property": "phonon-limited electrical resistivity", "method": {"name": "An attempt at harmonic phonons and their coupling to the electrons by linear response in r²SCAN, without spin–orbit coupling", "program": "our DFT code", "known_error": "In our tests, several metals that have been made had an imaginary phonon in PBEsol, and of the 48 that didn't, three had one in r²SCAN."}, "notes": ["The remaining notes are on the crystal's structure and ground state.", "Dy is calculated as trivalent, with its 4f electrons held in the core, so their moment and levels are left out. Its PAW file is pslibrary's, regenerated with an added f projector that was set by agreement with VASP.", "The ground state's values with spin–orbit coupling are our DFT code's without it, plus the changes that VASP finds in r²SCAN, since our DFT code can't add it with our PAW files that hold 4f electrons in the core."], "values": {"resistivity_300K_microohm_cm": null}, "structure": {"origin_choice": 2, "cell": {"a": 5.759, "b": 9.271, "c": 10.866}, "sites": [["Dy", "8a", 0.125, 0.125, 0.125], ["Ir", "16g", 0.125, 0.125, 0.4978], ["B", "16f", 0.125, 0.4445, 0.125]], "relaxed_in": "r²SCAN", "starting_structure": "a calculated one from the Materials Project"}, "ground_state": {"method": "r²SCAN", "program": "our DFT code", "energy_above_hull_meV_per_atom": 0, "magnetic_order_without_4f_moments": "none"}, "notes_on_the_results": {"notes": ["No value is given. In r²SCAN it has an imaginary harmonic phonon, of 5.1i meV at q = (0.67, 0, 0) in the reciprocal axes of the cell that is given. The crystal may distort, or be held by its atoms' own motion, or the functional may be wrong. In that phonon, B has 60% of the atoms' mean square displacement, Dy 28% and Ir 12%. That displacement is 53% along a, 31% along c and 15% along b. Of the mean square motion between B and its nearest neighbours (Ir), 3% is along the bonds and the rest across them. There were 2 runs, in which the phonons' mesh, the k-points and the Fermi surface's mesh stood for supercells of the following widths. At 11, 34 and 92 Å, some phonons came out imaginary between the calculated wavevectors. At 16, 33 and 98 Å, a calculated phonon was imaginary, at 5.1i meV. Spin–orbit coupling is left out, which may matter with Ir."]}, "run_times": {"this_property": ["Our DFT code, r²SCAN single point, 2 runs (10 atoms): 11 s (72 k-points) and 18 s (9×9×9 k-mesh) on 4 vCPUs.", "Our DFT code, r²SCAN relaxation (10 atoms, 256 k-points, 5 steps): 22 s on 16 vCPUs (Intel Xeon).", "Our DFT code, r²SCAN DFPT electron–phonon coupling with its ground state, Boltzmann resistivity and Eliashberg equations, completed despite an imaginary phonon (10 atoms, 432 k-points, 16-point q-mesh, 8,192-point fine k- and q-mesh): 3.5 h on 60 vCPUs (AMD EPYC).", "Our DFT code, r²SCAN DFPT electron–phonon coupling with its ground state, Boltzmann resistivity and Eliashberg equations, stopped early after an imaginary phonon (10 atoms, 6×6×6 k-mesh, 3×3×3 q-mesh): 2.2 min on 60 vCPUs (AMD EPYC).", "Together these used 215 vCPU-hours."]}}